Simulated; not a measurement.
{"formula": "NaCa2MnBr8", "space_group": "P2/m", "property": "relaxed structure and formation energy", "method": {"name": "r²SCAN+U+rVV10 (U = 1.7 eV on Mn)", "program": "dft", "known_error": "On oxides and halides with a U in our tests, it missed measured formation enthalpies by 0.03 eV per atom and volumes by 2% on average. Its competing phases and elements may have used any of our builds. Put on one zero, their energies agreed within 0.13 meV per atom in nine of ten, but about one magnetic run in fifty ended in another state."}, "notes": ["A learned potential took the relaxation's first steps, and DFT finished it. No distortion of lower symmetry was looked for, except any that an order of spins or orbitals brings, so the crystal may be unstable against one.", "The hull is built from a list of measured and predicted phases of these elements, in the same method. Most of those were relaxed by a learned potential and then loosely by DFT, which in a few left the potential's cell as it was.", "The energies of the metals with a U, and of O₂, F₂ and Cl₂, each have a shift that is fitted to measured formation enthalpies.", "A label such as Br1 counts that element's sites, in the structure's order.", "The formation energy is relative to bcc Na, fcc Ca, Mn's fitted energy and solid Br₂.", "Our list of phases has no other structure of this formula, so none was compared.", "Its gap is called direct or indirect in the zone of the magnetic cell, which is twice as large as the crystal's primitive cell and folds its bands.", "In our tests on five chlorides and bromides, the gap in r²SCAN with a U was up to 1.5 eV too narrow.", "r²SCAN+U+rVV10 can choose the wrong magnetic order, or give one to a crystal that really has none."], "caution": "Some of these results are doubtful; see the notes after them.", "structure": {"cell": {"a": 6.29, "b": 8.291, "c": 6.89, "beta": 91.66}, "sites": [["Na", "1a", 0, 0, 0], ["Ca", "2l", 0.5, 0.2563, 0.5], ["Mn", "1b", 0, 0.5, 0], ["Br", "2m", 0.2724, 0, 0.6711], ["Br", "2n", 0.2395, 0.5, 0.6631], ["Br", "4o", 0.236, 0.2835, 0.1387]], "relaxed_in": "r²SCAN+U+rVV10 (U = 1.7 eV on Mn)", "before_relaxation": {"source": "a calculated one from the Alexandria database", "space_group": "P2/m", "cell": {"a": 6.476, "b": 8.44, "c": 6.999, "beta": 91.53}, "sites": [["Na", "1a", 0, 0, 0], ["Ca", "2l", 0.5, 0.2574, 0.5], ["Mn", "1b", 0, 0.5, 0], ["Br", "2m", 0.2862, 0, 0.6751], ["Br", "2n", 0.2499, 0.5, 0.666], ["Br", "4o", 0.2218, 0.2904, 0.142]]}}, "values": {"formation_energy_eV_per_atom": -1.693, "energy_above_hull_meV_per_atom": 71, "band_gap_eV": 0.43, "gap_is_direct": false, "least_direct_gap_eV": 0.49, "density_g_per_cm3": 3.69, "volume_Å3_per_atom": 29.93, "magnetic_order": "antiferromagnetic", "kind_of_order_is_decided_in_this_method": false, "net_moment_μB_per_formula_unit": 0.0, "dimensions_of_bonding": 3, "is_polar": false, "nearest_neighbours_Å": {"Mn–Br": 2.5, "Ca–Br": 2.84, "Na–Br": 2.88}, "neighbours": {"Na": "6 Br (2 at 2.88 and 4 at 2.93 Å) [NaBr₆ octahedron, angles 73 to 107°]", "Ca": "6 Br (2 at 2.84, 2 at 2.85 and 2 at 2.96 Å) [CaBr₆ octahedron, angles 83 to 97°]", "Mn": "6 Br (4 at 2.50 and 2 at 2.80 Å) [MnBr₆ octahedron, uneven bonds]", "Br1": "2 Ca at 2.84 Å and 1 Na at 2.88 Å", "Br2": "1 Mn at 2.80 Å and 2 Ca at 2.85 Å", "Br3": "1 Mn at 2.50 Å, 1 Na at 2.93 Å and 1 Ca at 2.96 Å"}, "lowest_mixture_of_other_formulas": [{"formula": "CaBr2", "space_group": "R-3m", "share_of_atoms": 0.5, "formation_energy_eV_per_atom": -2.298, "structure_is_from": "Alexandria"}, {"formula": "MnBr2", "space_group": "P-3m1", "share_of_atoms": 0.25, "formation_energy_eV_per_atom": -1.26}, {"formula": "NaBr", "space_group": "Fm-3m", "share_of_atoms": 0.167, "formation_energy_eV_per_atom": -1.8, "structure_is_from": "the Materials Project"}, {"formula": "Br2", "share_of_atoms": 0.083}], "energy_above_that_mixture_meV_per_atom": 71}, "notes_on_the_results": {"notes": ["The lowest orders that were compared lie within 1 meV per magnetic atom of each other, so in this method the crystal would order only below about 10 K, if at all, unless other pairs of spins couple more strongly.", "Through its 6 Br, Na shares edges with 2 Mn, and corners with 8 Ca. Through its 6 Br, Ca shares edges with 2 Ca, and corners with 4 Na and 4 Mn. Through its 6 Br, Mn shares edges with 2 Na, and corners with 8 Ca.", "The CaBr₂ in the mixture lies 7 meV per atom below a measured form, which is in space group Pnnm (COD 4031227).", "The magnetic order is undecided, since the lowest states are too close to rank with confidence.", "The gap depends on the order: in r²SCAN+U+rVV10 and on the same k-points, another state, with a net moment of 4.0 μB per formula unit, has a gap that is 0.10 eV narrower.", "Occupations of the d shells' natural orbitals, out of 1 for each spin, with U = 1.7 eV on Mn: Mn, majority 1.00 × 3, 0.99, 0.73 and minority 0.21, 0.12, 0.05, 0.04 × 2.", "The electrons with a U may settle in several states, and this is the lowest that a search found in this cell."]}, "run_times": {"relaxation_and_ground_state": ["The learned potential PET-OMat, first guess at the structure, which DFT may not use (12 atoms): 11 s on 4 vCPUs (Intel Xeon).", "r²SCAN+U+rVV10 single point, 6 runs (spin-polarised): from 22 s (24 atoms, 8 k-points, light settings) to 35 s (12 atoms, 36 k-points) on 4 vCPUs (Intel Xeon), summing to 2.7 min.", "r²SCAN+U+rVV10 single point, 11 runs (spin-polarised): from 10 s (24 atoms, 16 k-points, light settings) to 25 s (12 atoms, 128 k-points) on 16 vCPUs (Intel Xeon), summing to 2.8 min.", "r²SCAN+U+rVV10 search for the lowest filling of the orbitals, 2 runs (spin-polarised, light settings): 32 s (12 atoms, 8 k-points) and 55 s (24 atoms, 4 k-points) on 4 vCPUs (Intel Xeon).", "r²SCAN+U+rVV10 relaxation (12 atoms, 60 k-points, spin-polarised, 6 steps): 30 s on 16 vCPUs (Intel Xeon).", "r²SCAN+U+rVV10 single point with band energies, 2 runs (24 atoms, 60 k-points, spin-polarised): 33 s (bands at 34 k-points) and 1.7 min (bands at 71 k-points) on 16 vCPUs (Intel Xeon).", "Together these used 1.8 vCPU-hours."]}}